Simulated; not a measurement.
{"formula": "SrPbAc2O6", "space_group": "R3", "property": "band gap", "method": {"name": "HSE06, without phonons or spin–orbit coupling, but for the values that name the coupling", "program": "dft", "known_error": "In our tests on 150 semiconductors to which it gave 1 to 4 eV, HSE06 missed the measured gap by 0.3 eV on average, and was up to about 1 eV too narrow in ionic ones."}, "notes": ["The change that spin–orbit coupling makes to the gap is from HSE06 made self-consistent with it.", "Coordinates of k are in the reciprocal axes of the conventional cell."], "structure": {"cell": {"a": 6.215, "c": 15.392}, "sites": [["Sr", "3a", 0, 0, 0], ["Pb", "3a", 0, 0, 0.4925], ["Ac", "3a", 0, 0, 0.2693], ["Ac", "3a", 0, 0, 0.7681], ["O", "9b", 0.0594, 0.3353, 0.5591], ["O", "9b", 0.0746, 0.6901, 0.0647]], "relaxed_in": "r²SCAN", "starting_structure": "a calculated one from the Alexandria database"}, "values": {"band_gap_eV": 3.45, "gap_type": "indirect", "valence_top_at": "zone-boundary point k = (0.5, 0, 0.5)", "conduction_bottom_at": "Γ", "least_direct_gap_eV": 3.86, "least_direct_gap_at": "Γ", "band_gap_with_spin_orbit_eV": 3.42, "least_direct_gap_with_spin_orbit_eV": 3.72}, "ground_state": {"method": "r²SCAN", "program": "dft", "energy_above_hull_meV_per_atom": 49, "band_gap_eV": 2.55, "band_gap_with_spin_orbit_eV": 2.53, "magnetic_order": "none"}, "run_times": {"this_property": ["HSE06 single point (10 atoms, 4×4×4 k-mesh): 24 s on 16 vCPUs (Intel Xeon).", "HSE06 single point with band energies (10 atoms, 3×3×3 k-mesh, bands at 1 k-point): 17 s on 16 vCPUs (AMD EPYC).", "HSE06+SOC single point with band energies (10 atoms, 3×3×3 k-mesh, bands at 1 k-point): 3.9 min on 32 vCPUs (Intel Xeon).", "Together these used 2.2 vCPU-hours."]}}